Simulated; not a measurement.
{"formula": "TiTaPt2", "space_group": "Cmmm", "property": "electric field gradients and quadrupole couplings", "method": {"name": "r²SCAN", "program": "dft", "known_error": "These runs use the DFT code's usual PAW data, as the ground state did."}, "notes": ["The gradients are for atoms at rest. Vzz is the tensor's principal value of largest size. A coupling is the size of eQVzz/h, for the isotope's tabulated quadrupole moment Q (Stone, IAEA, INDC(NDS)-0833, 2021).", "Spin–orbit coupling is left out, which can move the gradients at and beside Ta and Pt. In our tests it moved some heavy elements' by next to nothing, and Bi's in Bi₂Se₃ by over half.", "We haven't compared a gradient at Pt with measurement, so the known error doesn't cover it.", "The gradients are those of the magnetic state, whose order, uneven filling of the orbitals or slight distortion can give a site a gradient or an asymmetry that the structure's symmetry forbids. Where it makes a site's atoms differ, the largest is given. An NQR line leaves out the hyperfine field of that order, which would split it.", "The remaining notes are on the crystal's structure and ground state.", "r²SCAN can give a metal moments that are too large, or that the real one lacks, and can choose the wrong order."], "caution": "Some of these results are doubtful; see the notes after them.", "structure": {"cell": {"a": 5.607, "b": 8.02, "c": 2.804}, "sites": [["Ti", "2a", 0, 0, 0], ["Ta", "2b", 0.5, 0, 0], ["Pt", "4f", 0.25, 0.25, 0.5]], "relaxed_in": "r²SCAN", "starting_structure": "a calculated one from the Alexandria database"}, "values": {"sites": {"Ti": {"Vzz_1e21_V_per_m2": -2.02, "asymmetry": 0.16, "isotope": "49Ti", "quadrupole_coupling_size_MHz": 12.1, "highest_NQR_line_MHz": 2.58}, "Ta": {"Vzz_1e21_V_per_m2": -7.3, "asymmetry": 0.46, "isotope": "181Ta", "quadrupole_coupling_size_MHz": 560, "highest_NQR_line_MHz": 117}, "Pt": {"Vzz_1e21_V_per_m2": -14.8, "asymmetry": 0.07}}}, "ground_state": {"method": "r²SCAN", "program": "dft", "energy_above_hull_meV_per_atom": 19, "magnetic_order": "antiferromagnetic"}, "notes_on_the_results": {"notes": ["Among the atoms of Pt, Vzz lies along 2 different directions.", "By Löwdin's projections in the DFT code, Pt's d orbitals hold 8.85 electrons, and dxy + dx²−y² − (dxz + dyz)/2 − dz² is +0.02, with z along the axis of Vzz. These counts move charge from anions to cations, so they compare only between sites with like neighbours, and to about 0.03 electron. A positive imbalance makes Vzz more positive, but uneven p orbitals, which aren't counted, often outweigh it.", "The gradient at Pt is what is left of large parts that cancel.", "At Ti and Ta, a coarser mesh of k-points may change the gradient by up to a quarter, or by 0.04 × 10²¹ V/m² where it is small."]}, "run_times": {"this_property": ["r²SCAN single point with electric field gradients (8 atoms, 3,264 k-points, spin-polarised): 2.4 min on 16 vCPUs (Intel Xeon).", "r²SCAN single point with electric field gradients on a coarser k-mesh as a check (8 atoms, 1,560 k-points, spin-polarised): 3.3 min on 16 vCPUs (Intel Xeon).", "r²SCAN single point (8 atoms, 704 k-points, spin-polarised): 37 s on 16 vCPUs (AMD EPYC).", "Together these used 1.7 vCPU-hours."]}}